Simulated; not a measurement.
{"material": "amorphous SiO₂/largely crystalline HfO₂ with an oxide layer of 50% Ba and 50% Ca", "family": "dipole layers between amorphous silica and largely crystalline hafnia", "design": {"dopant": "Ca", "codopant": "Ba", "share": 50}, "added_cations_1e14_per_cm2": {"Ba": 3.63, "Ca": 3.63}, "method": "Learned potentials made this structure. NEP89 quenched the two films, and PET-MAD relaxed them, and then, with every mass set to 25 u, melted the middle of the stack at 5000 K, held it at 3200 K for 4.5 ps, cooled it to 1400 K in 9 ps and then to 100 K, and relaxed it. r²SCAN at 500 eV (PAW, Γ point, dipole correction) then relaxed it for up to 12 steps, towards 0.12 eV/Å. Atoms tagged 0 stayed where the potentials put them, and those tagged 2 moved as one body. The undoped stacks' and crystalline oxides' values were calculated beforehand in the DFT code, with the same PAW files. A threshold shift is the vacuum step of a blank, which is the same stack with a layer of HfO₂, less this stack's.", "check_against_measurements": "This method missed its check: for six elements, differences between mean shifts were 0.32 V off, where 0.25 was allowed and predicting no change gives 0.44. That supports a large change's direction, and not its size. The other quantities are unchecked. No measured shift was compared for Ba. No measured shift was compared for Ca.", "limits": "There is no silicon channel, gate metal or fixed charge, and the layer was put at the interface by hand. The potentials have no explicit long-range electrostatics. PET-MAD's energies favour large dipoles more than r²SCAN's do, so it probably exaggerates differences between layers. The slab's free faces can set its gap. The melt's height is fixed by an assumed volume for each oxide, which the added thickness mostly repeats.", "note": "This is one small glass. Its step scatters from glass to glass by 0.6 to 1.2 V, depending on the layer, so only the mean of many is a prediction. A state's shares are as the DFT code divides it among the atoms, and another division would give other shares.", "zero_of_the_shifts": "The blank only adds HfO₂ to HfO₂, which should shift nothing, yet its vacuum step lies 0.26 ± 0.05 V from that of the stack with no layer, for an unknown cause. So the zero of these shifts is unsure by about that much, and those from the blank were mostly more negative than the measured ones.", "threshold_shift_of_all_cells_V": {"mean": -1.093, "standard_error": 0.077, "cells": 128, "mean_from_the_stack_with_no_layer": -0.828}, "r2SCAN": {"vacuum_step_hafnia_less_silica_eV": 0.582, "slab_gap_eV": 3.584, "highest_filled_state_shares": {"O": 0.95, "Si": 0.0, "Hf": 0.04, "Ca": 0.0, "Ba": 0.0}, "lowest_empty_state_shares": {"O": 0.72, "Si": 0.24, "Hf": 0.0, "Ca": 0.03, "Ba": 0.01}, "threshold_shift_V": -1.533, "largest_force_left_eV_per_angstrom": 0.099, "dopants": {"Ba": {"effective_coordination_number": 5.74, "oxygen_bond_angstrom": 2.708, "share_of_its_oxygens_on_Si": 0.35, "share_of_its_oxygens_on_Hf": 0.7}, "Ca": {"effective_coordination_number": 4.73, "oxygen_bond_angstrom": 2.325, "share_of_its_oxygens_on_Si": 0.78, "share_of_its_oxygens_on_Hf": 0.28}}, "Si_O_Si_bridges": 43, "oxygens_on_one_Si": 10, "O_O_bonds": 0}, "structure_from_the_learned_potentials": {"cell_angstrom": [10.5, 10.5, 29.0], "elements": "O O O O Si O O Si O O O Si O O Si O O Si O O O O O O O O O O Si O Si O Si O O Si O Si O O O O Si O Si O O Si O O Si Si Si O O Si O O O O O Si Si O Si Si O Si Si Si O O O O O O O O O O Hf Hf Hf Hf Hf O Hf O O Hf Hf O O O O O O O O Hf O O O Hf Hf O Hf O O Hf Hf O Hf O O Hf O O O O O O Hf O O Hf Hf Hf O O Hf Hf Hf O Hf O O O O O O O O O O Ca O O Ba Ca O O O O O Ba Ba Ca Ca Ba", "tags": "0100001010110000100011001011011001110111011010101010100011111110001101102121212122212111221212222211221212211112222121111221121121112222111112211111111111111111", "positions_angstrom": [[1.927, 1.31, 7.595], [7.505, 2.261, 13.747], [3.949, 4.829, 5.824], [0.362, 1.265, 5.474], [1.901, 1.433, 5.963], [4.692, 8.739, 5.34], [2.344, 5.169, 13.336], [2.369, 4.428, 5.954], [2.315, 1.558, 11.98], [0.579, 6.617, 7.398], [0.525, 6.11, 11.916], [0.757, 4.826, 13.002], [9.398, 4.539, 7.175], [5.057, 4.369, 8.025], [8.849, 8.543, 6.02], [2.846, 0.21, 5.448], [10.266, 10.402, 15.371], [0.757, 1.27, 8.712], [10.086, 7.746, 5.299], [2.122, 8.178, 5.819], [6.211, 0.888, 11.802], [8.556, 5.709, 11.3], [7.41, 8.107, 5.387], [7.438, 3.297, 8.4], [5.449, 2.481, 9.849], [5.612, 6.641, 6.634], [4.719, 8.084, 9.69], [1.568, 9.924, 13.513], [5.364, 5.053, 6.594], [0.655, 3.487, 12.044], [3.62, 4.948, 12.254], [6.166, 9.104, 7.458], [8.04, 3.655, 6.923], [3.049, 3.967, 11.072], [0.016, 5.007, 9.507], [8.698, 8.046, 9.164], [9.86, 1.13, 7.907], [9.0, 0.289, 10.409], [4.899, 4.558, 13.061], [1.272, 2.499, 9.652], [2.357, 2.89, 5.401], [8.922, 0.644, 12.019], [7.129, 6.146, 10.657], [6.804, 4.389, 6.113], [1.898, 2.821, 11.123], [1.598, 4.3, 7.41], [7.809, 1.221, 9.795], [5.981, 8.136, 6.15], [6.253, 7.106, 11.65], [1.528, 5.65, 5.2], [6.226, 1.117, 10.201], [9.491, 1.085, 6.32], [6.059, 3.763, 9.128], [8.904, 10.156, 5.868], [3.611, 9.394, 7.646], [0.962, 7.053, 5.881], [7.214, 10.135, 13.822], [8.364, 9.342, 10.04], [7.488, 6.977, 9.32], [0.091, 0.322, 9.976], [6.27, 4.863, 10.286], [7.468, 0.906, 12.913], [4.718, 7.665, 11.273], [8.875, 8.168, 7.594], [4.966, 9.235, 8.537], [0.256, 5.11, 7.913], [3.665, 6.425, 11.473], [10.026, 6.035, 10.657], [3.306, 9.262, 6.047], [1.033, 9.401, 14.985], [5.366, 0.015, 9.417], [8.444, 2.309, 6.1], [2.602, 6.496, 23.738], [2.578, 0.413, 20.061], [2.597, 1.247, 23.741], [8.329, 0.112, 17.995], [6.099, 8.936, 23.797], [9.683, 10.428, 20.172], [4.346, 1.286, 21.787], [2.25, 9.651, 16.033], [9.6, 5.125, 22.267], [4.35, 2.54, 23.371], [0.851, 7.788, 23.369], [9.685, 3.963, 18.449], [7.848, 7.789, 23.369], [0.725, 7.847, 14.694], [0.894, 6.651, 19.575], [4.054, 8.007, 17.773], [7.849, 1.289, 21.786], [0.85, 2.538, 23.37], [0.734, 1.311, 19.715], [2.6, 8.937, 23.801], [6.558, 2.213, 18.792], [0.851, 4.01, 21.981], [0.846, 1.288, 21.785], [2.6, 3.688, 23.799], [9.598, 6.493, 23.739], [7.847, 6.539, 21.784], [4.78, 5.727, 17.855], [2.641, 9.354, 18.036], [6.098, 6.495, 23.739], [9.6, 3.684, 23.792], [6.12, 7.626, 19.322], [2.602, 10.375, 22.272], [9.58, 9.072, 18.484], [6.099, 1.246, 23.741], [6.099, 5.125, 22.268], [9.43, 2.448, 19.764], [9.535, 7.739, 19.947], [7.806, 6.529, 19.629], [4.493, 1.299, 19.532], [7.849, 9.262, 21.981], [6.1, 10.375, 22.271], [9.6, 8.933, 23.792], [6.1, 3.687, 23.796], [7.855, 1.062, 19.682], [4.347, 6.536, 21.782], [5.779, 9.093, 15.945], [5.651, 3.462, 16.373], [1.031, 2.661, 18.239], [6.134, 5.209, 20.157], [4.349, 4.01, 21.982], [4.349, 7.787, 23.369], [6.099, 0.122, 20.194], [4.159, 3.134, 18.911], [7.85, 2.54, 23.37], [6.025, 7.582, 17.096], [5.892, 4.069, 18.255], [4.35, 9.26, 21.982], [2.586, 5.486, 20.048], [0.28, 1.522, 16.569], [4.205, 6.786, 19.562], [9.601, 10.375, 22.269], [0.853, 9.261, 21.982], [2.6, 5.125, 22.269], [7.849, 4.011, 21.98], [4.034, 0.332, 17.914], [9.646, 5.24, 20.145], [8.106, 7.782, 17.764], [0.541, 5.367, 17.941], [2.521, 8.028, 19.734], [9.6, 1.243, 23.742], [0.848, 6.536, 21.784], [9.304, 2.821, 16.76], [7.881, 4.99, 18.165], [6.237, 8.199, 13.976], [6.676, 6.509, 15.472], [10.018, 7.474, 9.929], [2.77, 4.152, 16.86], [6.529, 4.307, 14.536], [0.713, 8.039, 17.922], [0.676, 0.096, 18.09], [4.311, 8.683, 12.443], [10.268, 4.78, 14.193], [1.522, 2.165, 15.249], [9.536, 6.442, 15.928], [3.784, 0.634, 13.808], [1.993, 7.791, 12.806], [0.377, 1.385, 13.297], [6.809, 0.974, 16.199]]}, "structure_after_r2SCAN": {"cell_angstrom": [10.5, 10.5, 29.0], "elements": "O O O O Si O O Si O O O Si O O Si O O Si O O O O O O O O O O Si O Si O Si O O Si O Si O O O O Si O Si O O Si O O Si Si Si O O Si O O O O O Si Si O Si Si O Si Si Si O O O O O O O O O O Hf Hf Hf Hf Hf O Hf O O Hf Hf O O O O O O O O Hf O O O Hf Hf O Hf O O Hf Hf O Hf O O Hf O O O O O O Hf O O Hf Hf Hf O O Hf Hf Hf O Hf O O O O O O O O O O Ca O O Ba Ca O O O O O Ba Ba Ca Ca Ba", "tags": "0100001010110000100011001011011001110111011010101010100011111110001101102121212122212111221212222211221212211112222121111221121121112222111112211111111111111111", "positions_angstrom": [[1.927, 1.31, 7.595], [7.553, 2.021, 13.76], [3.949, 4.829, 5.824], [0.362, 1.265, 5.474], [1.901, 1.433, 5.963], [4.692, 8.739, 5.34], [2.485, 5.036, 13.241], [2.369, 4.428, 5.954], [2.463, 1.334, 11.898], [0.579, 6.617, 7.398], [0.589, 5.922, 11.901], [0.904, 4.63, 12.964], [9.398, 4.539, 7.175], [5.057, 4.369, 8.025], [8.849, 8.543, 6.02], [2.846, 0.21, 5.448], [10.357, 10.09, 15.277], [0.757, 1.27, 8.712], [10.086, 7.746, 5.299], [2.122, 8.178, 5.819], [6.263, 0.783, 11.771], [8.595, 5.621, 11.301], [7.41, 8.107, 5.387], [7.438, 3.297, 8.4], [5.482, 2.438, 9.843], [5.612, 6.641, 6.634], [4.748, 8.055, 9.655], [1.645, 9.657, 13.427], [5.364, 5.053, 6.594], [0.829, 3.298, 12.018], [3.768, 4.822, 12.176], [6.166, 9.104, 7.458], [8.04, 3.655, 6.923], [3.217, 3.786, 11.039], [0.023, 4.936, 9.491], [8.746, 7.966, 9.165], [9.86, 1.13, 7.907], [9.017, 0.216, 10.374], [5.067, 4.517, 12.985], [1.347, 2.438, 9.655], [2.357, 2.89, 5.401], [8.967, 0.536, 11.977], [7.186, 6.065, 10.635], [6.804, 4.389, 6.113], [2.064, 2.642, 11.111], [1.598, 4.3, 7.41], [7.83, 1.147, 9.748], [5.981, 8.136, 6.15], [6.332, 7.071, 11.578], [1.528, 5.65, 5.2], [6.255, 1.071, 10.194], [9.491, 1.085, 6.32], [6.052, 3.732, 9.126], [8.904, 10.156, 5.868], [3.611, 9.394, 7.646], [0.962, 7.053, 5.881], [7.272, 9.87, 13.683], [8.386, 9.261, 10.021], [7.572, 6.854, 9.275], [0.103, 0.27, 9.926], [6.282, 4.816, 10.283], [7.515, 0.706, 12.877], [4.78, 7.571, 11.224], [8.875, 8.168, 7.594], [4.966, 9.235, 8.537], [0.256, 5.11, 7.913], [3.78, 6.277, 11.346], [10.066, 5.942, 10.671], [3.306, 9.262, 6.047], [1.104, 9.084, 14.881], [5.349, 0.015, 9.398], [8.444, 2.309, 6.1], [2.788, 5.996, 23.625], [2.759, -0.078, 19.915], [2.784, 0.747, 23.628], [8.487, -0.346, 17.9], [6.285, 8.436, 23.684], [9.87, 9.971, 20.063], [4.532, 0.787, 21.674], [2.347, 9.279, 15.917], [9.786, 4.625, 22.154], [4.536, 2.04, 23.258], [1.037, 7.289, 23.255], [9.85, 3.526, 18.357], [8.034, 7.289, 23.255], [0.774, 7.55, 14.551], [1.06, 6.204, 19.476], [4.22, 7.623, 17.702], [8.035, 0.789, 21.673], [1.036, 2.039, 23.256], [0.905, 0.866, 19.619], [2.786, 8.437, 23.687], [6.759, 1.776, 18.659], [1.037, 3.51, 21.867], [1.032, 0.788, 21.672], [2.786, 3.188, 23.685], [9.784, 5.993, 23.626], [8.033, 6.039, 21.671], [4.975, 5.33, 17.774], [2.785, 8.943, 17.957], [6.284, 5.996, 23.626], [9.786, 3.185, 23.679], [6.283, 7.172, 19.279], [2.788, 9.875, 22.159], [9.752, 8.637, 18.404], [6.285, 0.747, 23.628], [6.285, 4.626, 22.155], [9.611, 1.989, 19.65], [9.716, 7.285, 19.854], [7.985, 6.074, 19.54], [4.671, 0.832, 19.426], [8.035, 8.762, 21.868], [6.286, 9.876, 22.158], [9.786, 8.433, 23.679], [6.286, 3.187, 23.682], [8.03, 0.614, 19.577], [4.533, 6.037, 21.669], [5.963, 8.724, 15.912], [5.731, 3.058, 16.3], [1.214, 2.246, 18.163], [6.352, 4.72, 20.044], [4.535, 3.51, 21.868], [4.535, 7.288, 23.256], [6.277, -0.335, 20.066], [4.36, 2.699, 18.885], [8.036, 2.04, 23.256], [6.192, 7.194, 17.054], [6.064, 3.633, 18.196], [4.536, 8.76, 21.869], [2.765, 5.033, 19.893], [0.487, 1.146, 16.487], [4.354, 6.375, 19.487], [9.787, 9.875, 22.156], [1.039, 8.762, 21.869], [2.786, 4.625, 22.155], [8.035, 3.512, 21.867], [4.176, -0.057, 17.764], [9.822, 4.774, 20.036], [8.258, 7.355, 17.706], [0.682, 4.946, 17.835], [2.668, 7.598, 19.645], [9.786, 0.743, 23.628], [1.035, 6.036, 21.671], [9.488, 2.392, 16.65], [8.062, 4.553, 18.043], [6.374, 7.896, 13.954], [6.845, 6.169, 15.399], [10.061, 7.392, 9.945], [2.947, 3.791, 16.915], [6.6, 4.015, 14.526], [0.885, 7.615, 17.819], [0.827, -0.318, 17.975], [4.349, 8.518, 12.431], [10.444, 4.475, 14.162], [1.728, 1.785, 15.145], [9.672, 6.077, 15.88], [3.831, 0.345, 13.955], [2.108, 7.568, 12.736], [0.514, 1.139, 13.218], [6.991, 0.614, 16.136]]}, "run_times": ["melt and quench of 2 cells with the learned potential PET-MAD, 64 runs (160 atoms): 1,966 to 6,242 s each on 4 vCPUs (AMD EPYC, Intel Xeon).", "r²SCAN relaxation, 128 runs (160 atoms): 118 to 1,112 s each on 16 vCPUs (AMD EPYC, Intel Xeon).", "HSE06 single point, 4 runs (160 atoms): 519 to 1,405 s each on 16 vCPUs (AMD EPYC, Intel Xeon)."]}